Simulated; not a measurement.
{"formula": "Si3N4", "space_group": "Fd-3m", "property": "point defect", "of": {"defect": "O on N's site"}, "method": {"name": "DD-RSH-CAM supercell at one k-point, with the atoms held where r²SCAN left them after a search in PBEsol, and corrected for its size", "program": "VASP 6.6.1, with our DFT code for the band gap and the permittivities, and pydefect 0.10.1 for the correction", "known_error": "Seventeen donors' levels were 0.19 eV from measured ones on average, but the six deeper than 0.1 eV were 0.4 off and the worst 1.7."}, "notes": ["Charges from +1 to −1 were calculated, in a supercell of 84 atoms whose images lie 9.5 Å apart. There, at one mean-value k-point, away from Γ, VASP relaxed eleven defect structures with PBEsol, and then, with r²SCAN, the best at each charge that the defect held. A relaxation stops, often at its first step in the second functional, once it is predicted to gain under 4 meV more in the first or 8 meV in the second, and that gain is counted. One that runs out of steps may have up to 50 meV left. The size correction (after Kumagai and Oba) uses a static permittivity of 12.0.", "Only the nearest neighbours are listed, so longer bonds may be left out.", "The remaining notes are on the crystal's structure and ground state.", "The gap in r²SCAN is typically 20 to 30% too narrow, by our tests."], "values": {"host_band_gap_eV": 5.39, "stable_charges": [1, -1], "transition_levels": [{"charges": "+1/-1", "above_valence_band_eV": 4.74, "below_conduction_band_eV": 0.66}]}, "structure": {"origin_choice": 2, "cell": {"a": 7.73}, "sites": [["Si", "8a", 0.125, 0.125, 0.125], ["Si", "16d", 0.5, 0.5, 0.5], ["N", "32e", 0.2574, 0.2574, 0.2574]], "relaxed_in": "r²SCAN", "starting_structure": "a calculated one from the Open Quantum Materials Database"}, "ground_state": {"method": "r²SCAN", "program": "our DFT code", "energy_above_hull_meV_per_atom": 161, "magnetic_order": "none"}, "notes_on_the_results": {"notes": ["VASP then ran DD-RSH-CAM on three of the defect's structures and on the perfect cell, with the atoms held. Those are the states that were stable in r²SCAN or might become so, and the hybrid hasn't tested any other charge. The valence-band top is the perfect cell's highest level, moved by r²SCAN's step from its k-point to the true top, and the gap of 5.4 eV is DD-RSH-CAM's by our DFT code. DD-RSH-CAM's share of exact exchange falls from 100% at short range to 20% at long range, which is the inverse of the crystal's electronic permittivity, and is half way between at 0.3 Å.", "As the Fermi level rises through the gap, the defect's charge goes from +1 to −1. (+1/−1) lies 4.74 eV above the valence-band top and 0.66 eV below the conduction-band bottom. It takes more than one electron at once (negative U), and there the charge 0 lies 0.62 eV higher by a hydrogen-like estimate.", "Counting from the valence-band top, the study from r²SCAN's energies, in HSE06's gap of 4.8 eV, has (+1/−1) at 4.49 eV. That puts (+1/−1) 0.26 eV below HSE06's conduction-band bottom.", "At a charge of +1, it has 4 Si at 1.78 to 1.99 Å, where N had 4 Si at 1.77 to 1.88 Å. At a charge of −1, it has 3 Si at 1.80 to 1.85 Å, where N had 4 Si at 1.77 to 1.88 Å (of which 1 Si is now 2.77 Å away), and one Si atom has moved 0.8 Å away from the defect's site.", "The remaining notes are on the crystal's structure and ground state.", "The crystal lies 161 meV per atom above another structure of this formula, a measured one (COD 2102550) in space group P6_3/m."]}, "run_times": {"this_property": ["Our DFT code, r²SCAN DFPT permittivity and Born charges with their ground state (14 atoms, 5×5×5 k-mesh, further k-points of its own for the field's response): 9 s on 4 vCPUs (AMD EPYC).", "Our DFT code, RPA@r²SCAN dielectric matrix at one q-point with its ground state (14 atoms, 4 k-points, 1,037 empty bands, 150 eV screening cutoff): 7 s on 16 vCPUs (AMD EPYC).", "Our DFT code, DD-RSH-CAM single point (14 atoms, 4×4×4 k-mesh): 6 s on 16 vCPUs (AMD EPYC).", "Our DFT code, DD-RSH-CAM's screened stand-in single point with band energies (14 atoms, 4×4×4 k-mesh, bands at 1 k-point): 18 s on 16 vCPUs (Intel Xeon).", "Our DFT code, r²SCAN single point (14 atoms, 5×5×5 k-mesh): 6 s on 4 vCPUs (AMD EPYC).", "Our DFT code, HSE06 single point with band energies (14 atoms, 4×4×4 k-mesh, bands at 1 k-point): 15 s on 16 vCPUs (AMD EPYC).", "Our DFT code, r²SCAN single point with band energies (14 atoms, 6×6×6 k-mesh, bands at 4 k-points): 5 s on 4 vCPUs (AMD EPYC).", "Our DFT code, r²SCAN DFPT Γ-point phonons, permittivity and Born charges with their ground state (14 atoms, 5×5×5 k-mesh, further k-points of its own for the field's response): 12 s on 16 vCPUs (AMD EPYC).", "pydefect, finite-size charge corrections, 15 runs: 2 to 3 s each on 4 vCPUs, summing to 33 s.", "Its runs, timed or not, include those on the perfect crystal, and the semilocal search for the defect's structures."]}}